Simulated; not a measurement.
{"formula": "SrSc2S4", "space_group": "Pnma", "property": "self-trapping of a carrier as a small polaron", "of": {"carrier": "hole"}, "method": {"name": "r²SCAN supercell at one k-point, searched from several distortions in PBEsol, with the carrier's self-interaction avoided by taking its energy from an orbital of the distorted, neutral cell and its forces from a run with a twentieth of it, and corrected for the cell's size", "program": "VASP 6.6.1, with our DFT code for the permittivities, and pydefect 0.10.1 for the correction", "known_error": "In 34 cases in oxides and halides, of which only three were free holes, it agreed with measurement on whether a carrier traps itself."}, "notes": ["A starting distortion around a single atom was calculated for S, and for no other element. A lower state may have been missed, since the starting structures covered three of the four sites of S.", "Only a few of the crystal's bonds and sites were distorted, so a trap elsewhere isn't ruled out.", "The remaining notes are on the crystal's structure and ground state.", "The gap in r²SCAN is typically 20 to 30% too narrow, by our tests."], "values": {"trapping_energy_eV": 0.0}, "structure": {"cell": {"a": 11.692, "b": 3.793, "c": 13.707}, "sites": [["Sr", "4c", 0.2392, 0.25, 0.1661], ["Sc", "4c", 0.0598, 0.25, 0.3903], ["Sc", "4c", 0.0811, 0.25, 0.9014], ["S", "4c", 0.0863, 0.25, 0.5747], ["S", "4c", 0.2964, 0.25, 0.8398], ["S", "4c", 0.3777, 0.25, 0.5269], ["S", "4c", 0.4721, 0.25, 0.2844]], "relaxed_in": "r²SCAN", "starting_structure": "a measured one from the Crystallography Open Database"}, "ground_state": {"method": "r²SCAN", "program": "our DFT code", "energy_above_hull_meV_per_atom": 0, "magnetic_order": "none"}, "notes_on_the_results": {"notes": ["The supercell has 84 atoms, and its images lie 11.4 Å apart. In that cell, at one mean-value k-point, away from Γ, VASP relaxed six starting distortions with PBEsol, and then with r²SCAN the two lowest that stayed localised and the likeliest that didn't. In r²SCAN, at that k-point, the undistorted cell's highest filled orbital is 92% on S and 8% on Sc, counting only what lies within spheres about the atoms.", "No self-trapped hole was found. Held on a single S (one with 3 Sc and 2 Sr neighbours), it costs 0.15 eV more than a free hole at the valence-band top, and is on the verge of spreading out. So the trapping energy is given as 0. A large polaron, wider than the cell, isn't ruled out."]}, "run_times": {"this_property": ["Our DFT code, r²SCAN single point (28 atoms, 20 k-points): 49 s on 4 vCPUs (Intel Xeon Platinum 8259CL).", "Our DFT code, r²SCAN DFPT Γ-point phonons, permittivity and Born charges with their ground state (28 atoms, 24 k-points, further k-points of its own for the field's response): 2.6 min on 16 vCPUs (AMD EPYC).", "pydefect, finite-size charge corrections, 8 runs: 3 to 6 s each on 4 vCPUs (Intel Xeon), summing to 32 s."]}}